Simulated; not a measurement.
{"formula": "LaNiAs2", "space_group": "I-4m2", "property": "orbital make-up of the electronic states", "method": {"name": "r²SCAN, with Löwdin's projections of the states", "program": "our DFT code", "known_error": "In our tests on 61 crystals, our DFT code and VASP agreed within 0.05 eV on a centre and 1 point on a share nine times in ten, but another choice of orbitals often changes a share by 10 to 60% of itself, and typically moves a centre by 0.1 eV, or by 0.3 for an early metal's d and 0.7 for a metal's p."}, "notes": ["Our DFT code projects the states on free atoms' orbitals, made orthogonal by Löwdin's method, and our own script averages over energy, so counts and shares are approximate.", "A shell's centre is the mean energy of the middle 80% of its filled states, over all its element's atoms, and its marks are the means around their 10% and 90% points. Its count includes its share of the bonds, so a formally empty shell has one too.", "Energies are from the Fermi level, and states are counted down to −12 eV, or −17 for La 5d, As 4s and As 4p. A shell may have gaps between its marks, so its centre is a mean and needn't be a level. Weight in a distant band can pull a mark far out, and the centre too.", "Densities of states are of both spins, and are converged to about 5%, except beside narrow peaks and in dips. Those at the Fermi level are averaged over about 0.1 eV, so beside a steep edge they take in its tail.", "The rest of the states lies in shells that aren't named, such as most elements' outer s, or in no orbital, as between the atoms. Most metals' empty p shells aren't projected on, so their neighbours' counts and shares take in part of that weight.", "The d shell of La is wide enough to take in part of the neighbours' states, so its weight in the filled states and at the Fermi level can be too high.", "The f shell of La is empty in the free atom, so its count is mixed in from other states, and its weight in the filled states and at the Fermi level depends much on the projection."], "caution": "The crystal's structure or ground state is in some doubt; see the notes after the results.", "structure": {"cell": {"a": 4.135, "c": 9.599}, "sites": [["La", "2a", 0, 0, 0], ["Ni", "2c", 0, 0.5, 0.25], ["As", "4e", 0, 0, 0.3648]], "relaxed_in": "r²SCAN", "starting_structure": "a calculated one from the Alexandria database"}, "values": {"filled_shells": {"La 5d": {"electrons_per_atom": 2.2, "centre_eV": null, "lower_mark_eV": null, "upper_mark_eV": -0.4}, "La 4f": {"electrons_per_atom": 0.2, "centre_eV": -1.74, "lower_mark_eV": -5.6, "upper_mark_eV": -0.2}, "Ni 3d": {"electrons_per_atom": 8.9, "centre_eV": -1.97, "lower_mark_eV": -3.6, "upper_mark_eV": -0.8}, "As 4s": {"electrons_per_atom": 1.6, "centre_eV": -10.92, "lower_mark_eV": -12.2, "upper_mark_eV": -7.1}, "As 4p": {"electrons_per_atom": 3.6, "centre_eV": -3.12, "lower_mark_eV": -5.8, "upper_mark_eV": -0.8}}, "states_at_the_fermi_level_per_eV_per_atom": 0.41, "mean_states_per_eV_per_atom_in_ranges_from_the_fermi_level": {"−1.5 to 0 eV": 1.04, "−0.3 to 0 eV": 0.5, "0 to 0.3 eV": 0.35, "0 to 1.5 eV": 0.38}, "shares_at_the_fermi_level_percent": {"As 4p": 38, "Ni 3d": 28, "La 5d": 22, "La 4f": 5, "As 4s": 2, "the rest": 4}, "states_at_the_fermi_level_per_eV_per_atom_of_its_element": {"La 5d": 0.37, "La 4f": 0.082, "Ni 3d": 0.46, "As 4s": 0.015, "As 4p": 0.31}}, "ground_state": {"method": "r²SCAN", "program": "our DFT code", "energy_above_hull_meV_per_atom": 42, "magnetic_order": "none"}, "notes_on_the_results": {"notes": ["Part of La 5d lies far down, among the s bands, which pull its lower mark down to −9.8 eV, and can pull its centre too, which comes out at −2.84 eV, so neither is given as a value.", "Within 1.5 eV of the Fermi level the density of states, per eV and atom and averaged over about 0.1 eV, is highest (2.19) at −1.45 eV. It stays above half of that from −1.58 to −1.02 eV, which reaches beyond those 1.5 eV. Within 1.5 eV of the Fermi level it is lowest (0.18) at +0.65 eV.", "The remaining notes are on the crystal's structure and ground state.", "Learned potentials relaxed some other structures of this formula and put them higher, and DFT didn't calculate them, so one may still be lower."]}, "run_times": {"this_property": ["Our DFT code, r²SCAN single point with density of states (4 atoms, 9×9×9 k-mesh, 17×17×17 k-mesh for the density of states): 49 s on 4 vCPUs (AMD EPYC)."]}}